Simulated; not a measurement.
{"formula": "Cs2SrPaSe4", "space_group": "P2/m", "property": "electric field gradients and quadrupole couplings", "method": {"name": "r²SCAN+rVV10", "program": "dft", "known_error": "In our tests on 74 crystals, none a known magnet or with a U, 83 quadrupole couplings lay typically 10% from the measured ones, but small ones can be far off, and in four salts with nearly degenerate d orbitals Fe's Mössbauer splittings were mostly 1.6 to 3 times too large."}, "notes": ["The gradients are for atoms at rest. Vzz is the tensor's principal value of largest size. A coupling is the size of eQVzz/h, for the isotope's tabulated quadrupole moment Q (Stone, IAEA, INDC(NDS)-0833, 2021). A site's number counts its element's sites in the structure's order.", "Spin–orbit coupling is left out, which can move the gradients at and beside Pa. In our tests it moved some heavy elements' by next to nothing, and Bi's in Bi₂Se₃ by over half.", "The gradients are those of the magnetic state, whose order, uneven filling of the orbitals or slight distortion can give a site a gradient or an asymmetry that the structure's symmetry forbids. Where it makes a site's atoms differ, the largest is given. An NQR line leaves out the hyperfine field of that order, which would split it.", "The remaining notes are on the crystal's structure and ground state.", "Few compounds of Pa have been made, so a missing competing phase is likelier than usual.", "A partly filled 5f shell has several states in r²SCAN, and a calculation can end in one that is up to 0.1 eV per atom above the lowest, with another gap and another ranking of the magnetic orders.", "r²SCAN puts the filled 5f levels of protactinium too high and the empty ones too low, so the real gap may be much wider than r²SCAN's.", "With spin–orbit coupling a gap in r²SCAN+rVV10 is usually too narrow, so it needn't be nearer the real one than the gap without.", "r²SCAN+rVV10 can choose the wrong magnetic order, or give one to a crystal that really has none."], "caution": "Some of these results are doubtful; see the notes after them.", "structure": {"cell": {"a": 7.648, "b": 4.403, "c": 8.677, "beta": 106.9}, "sites": [["Cs", "1a", 0, 0, 0], ["Cs", "1e", 0.5, 0.5, 0], ["Sr", "1f", 0, 0.5, 0.5], ["Pa", "1g", 0.5, 0, 0.5], ["Se", "2m", 0.2553, 0, 0.6922], ["Se", "2n", 0.2886, 0.5, 0.3108]], "relaxed_in": "r²SCAN+rVV10", "starting_structure": "a calculated one from the Alexandria database"}, "values": {"sites": {"Cs1": {"Vzz_1e21_V_per_m2": -10.4, "asymmetry": 0.31, "Vzz_axis": "at 44° to its shortest bond (to Se)", "isotope": "133Cs", "quadrupole_coupling_size_MHz": 0.862, "highest_NQR_line_MHz": 0.183}, "Cs2": {"Vzz_1e21_V_per_m2": -14.2, "asymmetry": 0.27, "Vzz_axis": "at 42° to its shortest bond (to Se)", "isotope": "133Cs", "quadrupole_coupling_size_MHz": 1.17, "highest_NQR_line_MHz": 0.25}, "Sr": {"Vzz_1e21_V_per_m2": 3.21, "asymmetry": 0.43, "isotope": "87Sr", "quadrupole_coupling_size_MHz": 23.7, "highest_NQR_line_MHz": 3.88}, "Pa": {"Vzz_1e21_V_per_m2": null}, "Se1": {"Vzz_1e21_V_per_m2": -2.02, "asymmetry": 0.22}, "Se2": {"Vzz_1e21_V_per_m2": -4.1, "asymmetry": 0.31}}}, "ground_state": {"method": "r²SCAN+rVV10", "program": "dft", "energy_above_hull_meV_per_atom": 0, "magnetic_order": "antiferromagnetic"}, "notes_on_the_results": {"notes": ["In 10²¹ V/m², Vzz comes out as −17.6 (asymmetry 0.91) at Pa. That isn't given as a value, since the f shell may be partly filled, and this calculation can't be relied on for which of its orbitals are filled.", "Where the asymmetry is near 1, Vzz's sign and axis say little.", "The remaining notes are on the crystal's structure and ground state.", "The ground state's moments on protactinium are the spins alone, without the orbital moments that spin–orbit coupling brings. The real moments on protactinium, and their order, may be quite different, or they may vanish."]}, "run_times": {"this_property": ["r²SCAN+rVV10 single point with electric field gradients (16 atoms, 75 k-points, spin-polarised): 26 s on 16 vCPUs (AMD EPYC)."]}}